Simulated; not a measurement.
{"formula": "Rb3NiO3", "space_group": "C2/m", "property": "refractive index and optical absorption", "method": {"name": "r²SCAN+U by independent particles, moved to HSE06's gap, without excitons, local fields, phonons or spin–orbit coupling", "program": "dft", "known_error": "We have no test on magnets, and in our tests on 54 other crystals with direct gaps over 1.2 eV, it missed the refractive index measured below the gap by 3% on average."}, "notes": ["In a magnet one shift for all transitions is crude, and those within an ion's own shell, which colour many such crystals, are missing.", "The onsets share the error of HSE06's gap. In our tests on 44 magnetic insulators of 3d metals, HSE06 missed the measured gap, mostly an edge of absorption, by 0.7 eV on average, and was usually too wide.", "The remaining notes are on the crystal's structure and ground state.", "In our tests on oxides, the gap in r²SCAN with a U missed measured ones by 0.5 eV on average, and was about as often too wide as too narrow.", "r²SCAN+U can choose the wrong magnetic order, or give one to a crystal that really has none."], "values": {"refractive_index_at_long_wavelengths": 1.81, "electronic_permittivity": 3.28, "refractive_index_at_589_nm": 1.89, "refractive_index_at_589_nm_by_polarisation": {"at 37° from c": 1.76, "along b": 1.94, "at 50° from a": 1.95}, "birefringence_at_long_wavelengths": 0.143, "birefringence_at_589_nm": 0.193, "abbe_number": 12, "onset_of_direct_absorption_at_1_per_μm_eV": 3.15, "onset_above_band_gap_eV": 0.32, "onset_of_direct_absorption_at_10_per_μm_eV": 3.47, "direct_absorption_at_589_nm_per_μm": 0, "efficiency_of_an_ideal_solar_cell_0.5_μm_thick_by_direct_absorption_percent": 3.5}, "structure": {"cell": {"a": 7.482, "b": 11.328, "c": 6.682, "beta": 103.17}, "sites": [["Rb", "4g", 0, 0.1846, 0], ["Rb", "4h", 0, 0.2581, 0.5], ["Rb", "4i", 0.3742, 0, 0.1597], ["Ni", "4i", 0.1688, 0, 0.6455], ["O", "4i", 0.0905, 0, 0.3495], ["O", "8j", 0.2132, 0.3682, 0.2337]], "relaxed_in": "r²SCAN+U (U = 2.4 eV on Ni)", "starting_structure": "a guess, made by putting other elements into another crystal's structure, and relaxing or resizing it with learned potentials"}, "ground_state": {"method": "r²SCAN+U", "program": "dft", "energy_above_hull_meV_per_atom": 0, "magnetic_order": "antiferromagnetic"}, "notes_on_the_results": {"notes": ["Every transition is moved up by 1.22 eV, which makes the least direct gap 2.93 eV, as in HSE06. The band gap in HSE06 is 2.84 eV, and without phonons nothing is absorbed between the two.", "The transition across r²SCAN+U's least direct gap is forbidden or nearly so: its Kane energy 2|p|²/m is under 0.01 eV. The first transition at that point whose mean Kane energy is 1 eV or more lies 3.05 eV higher.", "Some polarisation reaches 1 per μm at 3.00 eV, and at 3.30 eV all of them do, a spread of 0.30 eV. The first polarisation lies at 10° from a and the last along b, 90° apart. In between, the strongest absorption falls back to 0.96 per μm, at 3.26 eV.", "Up to 10 eV, the mean ε₂, smoothed by 0.1 eV, has 6 peaks, of which the lowest in energy and the most prominent are 3.6 at 3.6 eV, 1.8 at 5.0 eV, 3.7 at 6.0 eV and 2.0 at 6.7 eV.", "Sunlight (AM1.5G) offers 2.8 mA/cm² above the band gap of 2.84 eV, of which a film 500 nm thick on a mirror, with no reflection at its front, absorbs 1.5 by direct transitions. With only the radiative loss of a perfect absorber with that gap, a film's efficiency would be 3.5%."]}, "run_times": {"this_property": ["HSE06 single point with band energies (28 atoms, 12 k-points, bands at 4 k-points, spin-polarised): 58 s on 16 vCPUs (Intel Xeon).", "r²SCAN+U single point with independent-particle optics (28 atoms, 80 k-points, 252 bands, k·p interpolation between the k-points, spin-polarised): 3.0 min on 16 vCPUs (Intel Xeon).", "r²SCAN+U single point with independent-particle optics (28 atoms, 80 k-points, 1 k-point for the optics, 65 empty bands, spin-polarised): 95 s on 16 vCPUs (Intel Xeon).", "Together these used 89 vCPU-minutes."]}}